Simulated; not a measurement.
{"formula": "Cu3InCr8S16", "space_group": "R3m", "property": "relaxed structure and formation energy", "method": {"name": "r²SCAN", "program": "dft", "known_error": "On magnetic metals in our tests, it missed measured formation enthalpies by 0.08 eV per atom and volumes by 2% on average. Its competing phases and elements may have used any of our builds. Put on one zero, their energies agreed within 0.13 meV per atom in nine of ten, but about one magnetic run in fifty ended in another state."}, "notes": ["A learned potential took the relaxation's first steps, and DFT finished it. No distortion of lower symmetry was looked for, except any that an order of spins or orbitals brings, so the crystal may be unstable against one.", "The hull is built from a list of measured and predicted phases of these elements, in the same method. Most of those were relaxed by a learned potential and then loosely by DFT, which in a few left the potential's cell as it was.", "In our tests the cohesive energies of 22 transition metals missed by 0.4 eV per atom on average, and a compound carries its elements' errors in proportion.", "The states at the Fermi level are averaged over about 0.1 eV.", "A label such as Cu1 counts that element's sites, in the structure's order.", "Our list of phases has no other structure of this formula, so none was compared.", "Without a U, r²SCAN can turn an insulating sulfide or selenide with moments into a metal, as r²SCAN did GaV₄S₈ in our tests, though most such metals had no gap in HSE06 either.", "r²SCAN can give a metal moments that are too large, or that the real one lacks, and can choose the wrong order."], "values": {"formation_energy_eV_per_atom": -0.928, "energy_above_hull_meV_per_atom": 5, "cohesive_energy_eV_per_atom": 4.12, "band_gap_eV": 0.0, "states_at_fermi_level_per_eV_per_atom": 0.29, "unenhanced_sommerfeld_coefficient_mJ_per_K2_per_mol_of_atoms": 0.68, "density_g_per_cm3": 4.14, "volume_Å3_per_atom": 17.7, "magnetic_order": "ferromagnetic", "kind_of_order_is_decided_in_this_method": true, "net_moment_μB_per_formula_unit": 22.01, "dimensions_of_bonding": 3, "is_polar": true, "nearest_neighbours_Å": {"Cu–S": 2.26, "Cr–S": 2.37, "In–S": 2.43}, "neighbours": {"Cu1": "4 S (3 at 2.31 and 1 at 2.33 Å) [CuS₄ tetrahedron]", "Cu2 and Cu3": "4 S at 2.26 to 2.28 Å [CuS₄ tetrahedron]", "In": "4 S at 2.43 Å [InS₄ tetrahedron]", "Cr1, Cr2, Cr3 and Cr4": "6 S at 2.37 to 2.43 Å [CrS₆ octahedron, angles 80 to 96°]", "S1, S2, S4, S6, S7 and S8": "1 Cu at 2.26 to 2.33 Å and 3 Cr at 2.37 to 2.42 Å", "S3 and S5": "3 Cr at 2.40 to 2.43 Å and 1 In at 2.43 Å"}, "shortest_distances_of_other_pairs_Å": {"Cr–Cr": 3.45}, "lowest_mixture_of_other_formulas": [{"formula": "CuCr2S4", "space_group": "Fd-3m", "share_of_atoms": 0.5, "formation_energy_eV_per_atom": -0.89, "structure_is_from": "the Materials Project"}, {"formula": "CuInCr4S8", "space_group": "F-43m", "share_of_atoms": 0.5, "formation_energy_eV_per_atom": -0.976, "structure_is_by_analogy": true}], "energy_above_that_mixture_meV_per_atom": 5}, "structure": {"cell": {"a": 7.056, "c": 34.474}, "sites": [["Cu", "3a", 0, 0, 0], ["Cu", "3a", 0, 0, 0.1246], ["Cu", "3a", 0, 0, 0.5004], ["In", "3a", 0, 0, 0.6254], ["Cr", "3a", 0, 0, 0.3149], ["Cr", "3a", 0, 0, 0.8112], ["Cr", "9b", 0.1635, 0.8365, 0.3978], ["Cr", "9b", 0.1636, 0.8364, 0.8929], ["S", "3a", 0, 0, 0.1902], ["S", "3a", 0, 0, 0.4347], ["S", "3a", 0, 0, 0.696], ["S", "3a", 0, 0, 0.9324], ["S", "9b", 0.1472, 0.8528, 0.2677], ["S", "9b", 0.1574, 0.8426, 0.7697], ["S", "9b", 0.1773, 0.8227, 0.0228], ["S", "9b", 0.1771, 0.8229, 0.5209]], "relaxed_in": "r²SCAN", "before_relaxation": {"source": "a guess, made by putting other elements into another crystal's structure, and relaxing or resizing it with learned potentials", "space_group": "R3m", "cell": {"a": 7.062, "c": 34.516}, "sites": [["Cu", "3a", 0, 0, 0], ["Cu", "3a", 0, 0, 0.1249], ["Cu", "3a", 0, 0, 0.5009], ["In", "3a", 0, 0, 0.626], ["Cr", "3a", 0, 0, 0.3156], ["Cr", "3a", 0, 0, 0.8117], ["Cr", "9b", 0.1637, 0.8363, 0.398], ["Cr", "9b", 0.1637, 0.8363, 0.8936], ["S", "3a", 0, 0, 0.1907], ["S", "3a", 0, 0, 0.435], ["S", "3a", 0, 0, 0.6963], ["S", "3a", 0, 0, 0.9328], ["S", "9b", 0.1473, 0.8527, 0.2682], ["S", "9b", 0.1571, 0.8429, 0.7703], ["S", "9b", 0.177, 0.823, 0.0233], ["S", "9b", 0.1773, 0.8227, 0.5213]]}}, "notes_on_the_results": {"notes": ["Through its 4 S, each Cu shares corners with 12 Cr. Through its 4 S, In shares corners with 12 Cr. Through its 6 S, each Cr shares edges with 6 Cr, and corners with 3 to 6 Cu and 0 to 3 In.", "The formation energy is relative to fcc Cu, tetragonal In, antiferromagnetic bcc Cr and orthorhombic S₈.", "The relaxed crystal is itself among the listed phases, one built by analogy with a form of Cu₃MnCr₈S₁₆.", "Its Fermi level lies about 0.3 eV below a gap of about 0.3 eV, with 2 holes between them for every 28 atoms."]}, "run_times": {"relaxation_and_ground_state": ["The learned potential PET-OMat, first guess at the structure, which DFT may not use (28 atoms): 9 s on 4 vCPUs (AMD EPYC).", "r²SCAN single point (28 atoms, 25 k-points, spin-polarised): 45 s on 4 vCPUs (AMD EPYC).", "r²SCAN single point, 25 runs: from 14 s (28 atoms, 108 k-points, light settings) to 96 s (56 atoms, 54 k-points, spin-polarised, light settings) on 16 vCPUs (AMD EPYC), summing to 17 min.", "r²SCAN relaxation, 2 runs (28 atoms, 108 k-points, spin-polarised): 52 s (6 steps) and 59 s (5 steps) on 16 vCPUs (AMD EPYC).", "r²SCAN single point with band energies, 2 runs (28 atoms, 196 k-points, spin-polarised): 62 s (bands at 3 k-points) and 1.9 min (bands at 68 k-points) on 16 vCPUs (AMD EPYC).", "Together these used 5.8 vCPU-hours."]}}